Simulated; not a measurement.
{"formula": "Mg2V2O7", "space_group": "C2/m", "property": "refractive index and optical absorption", "method": {"name": "r²SCAN by independent particles, moved to HSE06's gap, without excitons, local fields, phonons or spin–orbit coupling", "program": "dft", "known_error": "In our tests on 54 crystals with direct gaps over 1.2 eV, it missed the refractive index measured below the gap by 3% on average, while Abbe numbers were about a quarter too high, and absorption near the edge was often only half the measured."}, "notes": ["The onsets share the error of HSE06's gap. In our tests on 25 oxides of early transition metals to which it gave 2 to 4 eV, HSE06 missed the measured gap, mostly an edge of absorption, by 0.4 eV on average, and was usually too wide.", "Coordinates of k are in the reciprocal axes of the conventional cell.", "The remaining notes are on the crystal's structure and ground state.", "In our tests on thirteen oxides of pentavalent V, the gap in r²SCAN was from 13% narrower than the measured one to 30% wider, and more often wider."], "structure": {"cell": {"a": 6.379, "b": 8.611, "c": 4.94, "beta": 102.49}, "sites": [["Mg", "4g", 0, 0.315, 0], ["V", "4i", 0.2449, 0, 0.3963], ["O", "2c", 0, 0, 0.5], ["O", "4i", 0.4184, 0, 0.7222], ["O", "8j", 0.2302, 0.165, 0.2063]], "relaxed_in": "r²SCAN", "starting_structure": "a calculated one from the Alexandria database"}, "values": {"refractive_index_at_long_wavelengths": 2.06, "electronic_permittivity": 4.23, "refractive_index_at_589_nm": 2.14, "refractive_index_at_589_nm_by_polarisation": {"perpendicular to the ab plane": 2.13, "along a": 2.14, "along b": 2.14}, "birefringence_at_long_wavelengths": 0.026, "birefringence_at_589_nm": 0.011, "abbe_number": 18, "onset_of_direct_absorption_at_1_per_μm_eV": 4.18, "onset_above_band_gap_eV": 0.19, "onset_of_direct_absorption_at_10_per_μm_eV": 4.23, "direct_absorption_at_589_nm_per_μm": 0, "efficiency_of_an_ideal_solar_cell_0.5_μm_thick_by_direct_absorption_percent": 0.0}, "ground_state": {"method": "r²SCAN", "program": "dft", "energy_above_hull_meV_per_atom": 14, "magnetic_order": "none"}, "notes_on_the_results": {"notes": ["Every transition is moved up by 1.15 eV, which makes the least direct gap 4.18 eV, as in HSE06. The band gap in HSE06 is 3.99 eV, and without phonons nothing is absorbed between the two.", "The transition across r²SCAN's least direct gap, at a point near k = (0.48, 0.05, 0.07), is weak: its Kane energy 2|p|²/m is 0.40 eV, as a mean over polarisations. No transition at that point up to 3.0 eV higher has a mean Kane energy of 1 eV. But absorption is strong just above that gap, so the transition across the least direct gap doesn't describe the edge.", "The polarisations' onsets lie close together: their spread, from where one reaches 1 per μm to where all do, is 0.08 eV.", "Up to 11 eV, the mean ε₂, smoothed, has 5 peaks, of which the lowest in energy and the most prominent are 5.7 at 4.6 eV, 3.9 at 5.8 eV, 5.8 at 8.1 eV and 3.2 at 10.6 eV.", "The remaining notes are on the crystal's structure and ground state.", "The crystal lies 14 meV per atom above another structure of this formula, a measured one (COD 9009746) in space group P2_1/c."]}, "run_times": {"this_property": ["HSE06 single point with band energies (11 atoms, 80 k-points, bands at 5 k-points): 19 s on 16 vCPUs (AMD EPYC).", "r²SCAN single point with independent-particle optics, 2 runs (11 atoms, 144 k-points): 13 s (1 k-point for the optics, 28 empty bands) and 3.9 min (41 empty bands) on 4 vCPUs (AMD EPYC).", "Together these used 21 vCPU-minutes."]}}